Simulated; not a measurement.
{"series": "The ions of Rh(NH2)X2, in the gas", "what_changes": "the ligand X", "about": "These values are gathered from the members' own records, and the series may have further members that aren't given here. A pair of members is compared in the methods that have both. The methods disagree on it if two put it in opposite orders, each by more than any stated margin, and it's otherwise too close to tell if one is within that margin. Signs are counted likewise. A percentage is null where the mean size is within the margin. Agreement between methods doesn't show that they're right.", "quantities": [{"quantity": "the vertical ionisation energy, in eV", "methods_and_checks": ["Single points in PySCF, in a triple-zeta basis with diffuse functions (quadruple zeta for CCSD(T)), on ωB97X-D3(BJ) structures, with a shared spin–orbit shift and, unless the value is vertical, zero-point energy. A member may never have been made. The check that follows covers only the members that are marked as within it. On 24 measured vertical ionisation energies of transition metals' compounds (d⁰ and d¹⁰ halides and oxides, metallocenes and two carbonyls), ωB97M-V is off by a mean of 0.22 eV (2.3%), which passes the limit of 5% that was set beforehand, as do its trends."], "members": [{"member": "RhF2(NH2) (X = F)", "note": "The methods disagree on the spin of RhF2(NH2): the singlet is lower in B2GP-PLYP-D3(BJ), by up to 0.12 eV. The relaxed RhF2(NH2) is taken as the triplet in every method.", "ωB97M-V": 10.13, "PBE0-D3(BJ)": 9.94, "r²SCAN-D4": 9.61, "B2GP-PLYP-D3(BJ)": 10.22, "CCSD(T)": 10.17}, {"member": "RhCl2(NH2) (X = Cl)", "note": "The methods disagree on the spin of RhCl2(NH2): the triplet is lower in ωB97M-V, by up to 0.02 eV. The relaxed RhCl2(NH2) is taken as the singlet in every method. In the reference determinant of B2GP-PLYP-D3(BJ), RhCl2(NH2)⁺ at the neutral's structure is a mixture of spins (⟨S²⟩ is 1.09, against 0.75 for a pure doublet), which makes B2GP-PLYP-D3(BJ) less sure. Its own record has more doubts.", "ωB97M-V": 9.35, "PBE0-D3(BJ)": 9.08, "r²SCAN-D4": 8.74, "B2GP-PLYP-D3(BJ)": 9.53, "CCSD(T)": 9.33}, {"member": "Rh(NH2)(OAc)2 (X = OAc, acetato)", "note": "ωB97M-V lies 0.37 eV outside the other functionals' range for this value, so the main value is unsure. In smaller compounds of transition metals where it did so, CCSD(T) usually lay towards the others.", "ωB97M-V": 8.58, "PBE0-D3(BJ)": 8.21, "r²SCAN-D4": 7.89, "B2GP-PLYP-D3(BJ)": 8.19}], "agreement": {"margin": 0.05, "all methods": {"on_each_member's_sign": {"agree": 3, "disagree": 0}, "on_each_pair's_order": {"agree": 3, "disagree": 0}}, "PBE0-D3(BJ) against ωB97M-V": {"on_each_member's_sign": {"agree": 3, "disagree": 0}, "on_each_pair's_order": {"agree": 3, "disagree": 0}, "mean_difference": -0.277, "mean_absolute_difference_as_percent_of_the_mean_size": 3.0, "mean_absolute_difference_in_changes_between_members_as_percent_of_their_mean_size": 11.6}, "r²SCAN-D4 against ωB97M-V": {"on_each_member's_sign": {"agree": 3, "disagree": 0}, "on_each_pair's_order": {"agree": 3, "disagree": 0}, "mean_difference": -0.607, "mean_absolute_difference_as_percent_of_the_mean_size": 6.5, "mean_absolute_difference_in_changes_between_members_as_percent_of_their_mean_size": 11.0}, "B2GP-PLYP-D3(BJ) against ωB97M-V": {"on_each_member's_sign": {"agree": 3, "disagree": 0}, "on_each_pair's_order": {"agree": 3, "disagree": 0}, "mean_difference": -0.04, "mean_absolute_difference_as_percent_of_the_mean_size": 2.4, "mean_absolute_difference_in_changes_between_members_as_percent_of_their_mean_size": 36.8}, "CCSD(T) against ωB97M-V": {"on_each_member's_sign": {"agree": 2, "disagree": 0}, "on_each_pair's_order": {"agree": 1, "disagree": 0}, "mean_difference": 0.01, "mean_absolute_difference_as_percent_of_the_mean_size": 0.3, "mean_absolute_difference_in_changes_between_members_as_percent_of_their_mean_size": 7.7}}}, {"quantity": "the adiabatic ionisation energy, in eV", "methods_and_checks": ["Single points in PySCF, in a triple-zeta basis with diffuse functions (quadruple zeta for CCSD(T)), on ωB97X-D3(BJ) structures, with a shared spin–orbit shift and, unless the value is vertical, zero-point energy. A member may never have been made. Each ion has the lowest form that any start reached. Other isomers weren't searched for, and may lie lower. The check that follows covers only the members that are marked as within it. On 23 measured adiabatic ionisation energies of transition metals' compounds (small oxides, carbonyls, Cp compounds and three monofluorides), ωB97M-V is off by a mean of 0.22 eV (2.9%), which passes the limit of 5% that was set beforehand, as do its trends."], "members": [{"member": "RhF2(NH2) (X = F)", "note": "The methods disagree on the spin of RhF2(NH2): the singlet is lower in B2GP-PLYP-D3(BJ), by up to 0.12 eV. The relaxed RhF2(NH2) is taken as the triplet in every method. The doublet of RhF2(NH2)⁺ lies too close to its quartet to be sure of its spin.", "ωB97M-V": 9.81, "PBE0-D3(BJ)": 9.62, "r²SCAN-D4": 9.39, "B2GP-PLYP-D3(BJ)": 9.88, "CCSD(T)": 9.82}, {"member": "RhCl2(NH2) (X = Cl)", "note": "The methods disagree on the spin of RhCl2(NH2): the triplet is lower in ωB97M-V, by up to 0.02 eV. The relaxed RhCl2(NH2) is taken as the singlet in every method. In the reference determinant of CCSD(T), RhCl2(NH2)⁺ is a mixture of spins (⟨S²⟩ is 0.91, against 0.75 for a pure doublet), which makes CCSD(T) less sure.", "ωB97M-V": 9.27, "PBE0-D3(BJ)": 9.0, "r²SCAN-D4": 8.69, "B2GP-PLYP-D3(BJ)": 9.05, "CCSD(T)": 9.13}, {"member": "Rh(NH2)(OAc)2 (X = OAc, acetato)", "ωB97M-V": 7.92, "PBE0-D3(BJ)": 7.68, "r²SCAN-D4": 7.54, "B2GP-PLYP-D3(BJ)": 8.09}], "agreement": {"margin": 0.05, "all methods": {"on_each_member's_sign": {"agree": 3, "disagree": 0}, "on_each_pair's_order": {"agree": 3, "disagree": 0}}, "PBE0-D3(BJ) against ωB97M-V": {"on_each_member's_sign": {"agree": 3, "disagree": 0}, "on_each_pair's_order": {"agree": 3, "disagree": 0}, "mean_difference": -0.233, "mean_absolute_difference_as_percent_of_the_mean_size": 2.6, "mean_absolute_difference_in_changes_between_members_as_percent_of_their_mean_size": 4.2}, "r²SCAN-D4 against ωB97M-V": {"on_each_member's_sign": {"agree": 3, "disagree": 0}, "on_each_pair's_order": {"agree": 3, "disagree": 0}, "mean_difference": -0.46, "mean_absolute_difference_as_percent_of_the_mean_size": 5.1, "mean_absolute_difference_in_changes_between_members_as_percent_of_their_mean_size": 10.6}, "B2GP-PLYP-D3(BJ) against ωB97M-V": {"on_each_member's_sign": {"agree": 3, "disagree": 0}, "on_each_pair's_order": {"agree": 3, "disagree": 0}, "mean_difference": 0.00667, "mean_absolute_difference_as_percent_of_the_mean_size": 1.7, "mean_absolute_difference_in_changes_between_members_as_percent_of_their_mean_size": 20.6}, "CCSD(T) against ωB97M-V": {"on_each_member's_sign": {"agree": 2, "disagree": 0}, "on_each_pair's_order": {"agree": 1, "disagree": 0}, "mean_difference": -0.065, "mean_absolute_difference_as_percent_of_the_mean_size": 0.8, "mean_absolute_difference_in_changes_between_members_as_percent_of_their_mean_size": 27.8}}}, {"quantity": "the adiabatic electron affinity, in eV", "methods_and_checks": ["Single points in PySCF, in a triple-zeta basis with diffuse functions (quadruple zeta for CCSD(T)), on ωB97X-D3(BJ) structures, with a shared spin–orbit shift and, unless the value is vertical, zero-point energy. A member may never have been made. Each ion has the lowest form that any start reached. Other isomers weren't searched for, and may lie lower. The check that follows covers only the members that are marked as within it. On 36 measured adiabatic electron affinities of transition metals' compounds (mostly oxides and carbonyls, with only two halides), ωB97M-V is off by a mean of 0.20 eV (9.8%), which passes the limit of 12% that was set beforehand, as do its trends."], "members": [{"member": "RhF2(NH2) (X = F)", "note": "The methods disagree on the spin of RhF2(NH2): the singlet is lower in B2GP-PLYP-D3(BJ), by up to 0.12 eV. The relaxed RhF2(NH2) is taken as the triplet in every method.", "ωB97M-V": 2.71, "PBE0-D3(BJ)": 2.49, "r²SCAN-D4": 2.36, "B2GP-PLYP-D3(BJ)": 2.69, "CCSD(T)": 2.71}, {"member": "RhCl2(NH2) (X = Cl)", "note": "The methods disagree on the spin of RhCl2(NH2): the triplet is lower in ωB97M-V, by up to 0.02 eV. The relaxed RhCl2(NH2) is taken as the singlet in every method.", "ωB97M-V": 3.28, "PBE0-D3(BJ)": 2.98, "r²SCAN-D4": 2.82, "B2GP-PLYP-D3(BJ)": 2.83, "CCSD(T)": 3.01}, {"member": "Rh(NH2)(OAc)2 (X = OAc, acetato)", "note": "Rh(NH2)(OAc)2⁻ has 1 stretched or broken Rh–O bond (4.13 Å). So this value isn't comparable with an intact ion's.", "ωB97M-V": 2.26, "PBE0-D3(BJ)": 2.11, "r²SCAN-D4": 1.9, "B2GP-PLYP-D3(BJ)": 2.08}], "agreement": {"margin": 0.05, "all methods": {"on_each_member's_sign": {"agree": 3, "disagree": 0}, "on_each_pair's_order": {"agree": 3, "disagree": 0}}, "PBE0-D3(BJ) against ωB97M-V": {"on_each_member's_sign": {"agree": 3, "disagree": 0}, "on_each_pair's_order": {"agree": 3, "disagree": 0}, "mean_difference": -0.223, "mean_absolute_difference_as_percent_of_the_mean_size": 8.1, "mean_absolute_difference_in_changes_between_members_as_percent_of_their_mean_size": 14.7}, "r²SCAN-D4 against ωB97M-V": {"on_each_member's_sign": {"agree": 3, "disagree": 0}, "on_each_pair's_order": {"agree": 3, "disagree": 0}, "mean_difference": -0.39, "mean_absolute_difference_as_percent_of_the_mean_size": 14.2, "mean_absolute_difference_in_changes_between_members_as_percent_of_their_mean_size": 10.8}, "B2GP-PLYP-D3(BJ) against ωB97M-V": {"on_each_member's_sign": {"agree": 3, "disagree": 0}, "on_each_pair's_order": {"agree": 3, "disagree": 0}, "mean_difference": -0.217, "mean_absolute_difference_as_percent_of_the_mean_size": 7.9, "mean_absolute_difference_in_changes_between_members_as_percent_of_their_mean_size": 42.2}, "CCSD(T) against ωB97M-V": {"on_each_member's_sign": {"agree": 2, "disagree": 0}, "on_each_pair's_order": {"agree": 1, "disagree": 0}, "mean_difference": -0.135, "mean_absolute_difference_as_percent_of_the_mean_size": 4.5, "mean_absolute_difference_in_changes_between_members_as_percent_of_their_mean_size": 47.4}}}, {"quantity": "the peak of the total cross section for ionisation by electrons, in Å²", "methods_and_checks": ["The binary-encounter-Bethe (BEB) model, on PySCF's Hartree–Fock orbitals with its threshold moved to DFT's ionisation energy, or on G₀W₀'s levels from ωB97X-D3(BJ). Both have core potentials beyond Ne. On 1 measured peak cross section of a transition metal's compound, BEB on Hartree–Fock's levels is off by 0.30 Å² (2.0%), but that is too few to judge."], "members": [{"member": "RhF2(NH2) (X = F)", "note": "The methods disagree on the spin of RhF2(NH2): the singlet is lower in B2GP-PLYP-D3(BJ), by up to 0.12 eV. The relaxed RhF2(NH2) is taken as the triplet in every method.", "BEB on Hartree–Fock's levels": 8.93, "BEB on G₀W₀'s levels": 10.9}, {"member": "RhCl2(NH2) (X = Cl)", "note": "The methods disagree on the spin of RhCl2(NH2): the triplet is lower in ωB97M-V, by up to 0.02 eV. The relaxed RhCl2(NH2) is taken as the singlet in every method.", "BEB on Hartree–Fock's levels": 13.3, "BEB on G₀W₀'s levels": 15.9}, {"member": "Rh(NH2)(OAc)2 (X = OAc, acetato)", "BEB on Hartree–Fock's levels": 20.7, "BEB on G₀W₀'s levels": 25.3}], "agreement": {"BEB on G₀W₀'s levels against BEB on Hartree–Fock's levels": {"on_each_member's_sign": {"agree": 3, "disagree": 0}, "on_each_pair's_order": {"agree": 3, "disagree": 0}, "mean_difference": 3.06, "mean_absolute_difference_as_percent_of_the_mean_size": 21.4, "mean_absolute_difference_in_changes_between_members_as_percent_of_their_mean_size": 22.3}}}, {"quantity": "the mean static electronic polarisability, in Å³", "methods_and_checks": ["ωB97M-V without its VV10 term, in PySCF, with all electrons in x2c-TZVPPall and diffuse functions. The polarisability is the electronic part alone, from the dipole in small static fields. The check that follows covers only the members that are marked as within it. On 16 measured polarisabilities (of hydrides, halides, three metallocenes and OsO4), ωB97M-V is off by a mean of 0.31 Å³ (3.6%), which passes the limit of 6% that was set beforehand, as do its trends."], "members": [{"member": "RhF2(NH2) (X = F)", "note": "The methods disagree on the spin of RhF2(NH2): the singlet is lower in B2GP-PLYP-D3(BJ), by up to 0.12 eV. The relaxed RhF2(NH2) is taken as the triplet in every method.", "ωB97M-V": 7.0}, {"member": "RhCl2(NH2) (X = Cl)", "note": "The methods disagree on the spin of RhCl2(NH2): the triplet is lower in ωB97M-V, by up to 0.02 eV. The relaxed RhCl2(NH2) is taken as the singlet in every method.", "ωB97M-V": 11.9}, {"member": "Rh(NH2)(OAc)2 (X = OAc, acetato)", "ωB97M-V": 16.5}]}]}